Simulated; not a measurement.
{"formula": "MnNbSe4", "space_group": "P2/m", "property": "plasma frequency and Fermi velocity", "method": {"name": "r²SCAN+rVV10", "program": "The DFT code and BoltzTraP2 26.3.1", "known_error": "In our tests on 28 metals, its plasma frequencies missed the measured ones by 13% in the median and were mostly too high, most of all in the magnets Fe and FeSn, at 1.7 and 2.6 times the measured."}, "notes": ["BoltzTraP2 interpolated the bands from 1110 irreducible k-points. The sums over the Fermi surface are at 300 K, without spin–orbit coupling. The plasma frequency is Drude's, unscreened. All electrons are taken to have one mean free path λ, which isn't calculated. Correlations that make electrons heavier are left out.", "These are the figures of the magnetic order that is given, and can change much with that order.", "The remaining notes are on the crystal's structure and ground state.", "Without a U, r²SCAN+rVV10 can turn an insulating sulfide or selenide with moments into a metal, as r²SCAN did GaV₄S₈ in our tests, though most such metals had no gap in HSE06 either.", "r²SCAN+rVV10 can give a metal moments that are too large, or that the real one lacks, and can choose the wrong order."], "values": {"plasma_frequency_eV": 2.48, "rms_fermi_velocity_1e5_m_per_s": 3.85, "resistivity_times_mean_free_path_1e-16_ohm_m2": 33.2, "lowest_plasma_frequency_eV": 1.19, "highest_plasma_frequency_eV": 3.19, "resistivity_times_mean_free_path_along_best_axis_1e-16_ohm_m2": 21.7, "resistivity_times_mean_free_path_along_worst_axis_1e-16_ohm_m2": 124, "spin_polarisation_of_current_percent": 72}, "structure": {"cell": {"a": 6.24, "b": 3.568, "c": 6.025, "beta": 90.11}, "sites": [["Mn", "1a", 0, 0, 0], ["Nb", "1e", 0.5, 0.5, 0], ["Se", "2m", 0.3264, 0, 0.7426], ["Se", "2n", 0.1639, 0.5, 0.2448]], "relaxed_in": "r²SCAN+rVV10", "starting_structure": "a calculated one from the Alexandria database"}, "ground_state": {"method": "r²SCAN+rVV10", "program": "dft", "energy_above_hull_meV_per_atom": 58, "magnetic_order": "ferromagnetic"}, "notes_on_the_results": {"notes": ["The plasma frequency is 3.19 eV at 2° from a, 2.64 along b and 1.19 at 2° from the normal to the ab plane, with a root mean square of 2.48.", "The resistivity times λ is 21.7 × 10⁻¹⁶ Ω m² at 2° from a, 27.6 along b and 124 at 2° from the normal to the ab plane, with a harmonic mean of 33.2.", "The mean plasma frequency is 2.30 eV for the majority spin and 0.93 eV for the minority spin, which add in squares. In these sums the two spins have 0.29 and 0.07 states per eV and atom, with root-mean-square velocities of 3.98 and 3.27 × 10⁵ m/s. With one relaxation time, the current's spin polarisation is 72%, in favour of the majority spin."]}, "run_times": {"this_property": ["r²SCAN+rVV10 single point with band energies, 6 runs (6 atoms, 640 k-points, spin-polarised): from 15 s (bands at 168 k-points) to 24 s (bands at 555 k-points) on 16 vCPUs (AMD EPYC), summing to 2.0 min.", "BoltzTraP2, band interpolation and Boltzmann transport, 3 runs (6 atoms, 11 bands): from 4 s (168 irreducible k-points) to 8 s (1,110 irreducible k-points) on 4 vCPUs (AMD EPYC), summing to 17 s.", "Together these used 33 vCPU-minutes."]}}